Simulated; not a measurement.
{"formula": "Sc4ZrRh5", "space_group": "P4/mmm", "property": "electric field gradients and quadrupole couplings", "method": {"name": "r²SCAN", "program": "dft", "known_error": "In our tests on 74 crystals, 83 quadrupole couplings of various elements lay typically 10% from the measured ones, and within 25% four times in five, though small ones can be far off."}, "notes": ["The gradients are for atoms at rest. Vzz is the tensor's principal value of largest size. A coupling is the size of eQVzz/h, for the isotope's tabulated quadrupole moment Q (Stone, IAEA, INDC(NDS)-0833, 2021). A site's number counts its element's sites in the structure's order."], "caution": "Some of these results are doubtful; see the notes after them.", "values": {"sites": {"Sc1": {"Vzz_1e21_V_per_m2": -0.09, "asymmetry": 0.0, "Vzz_axis": "along c", "isotope": "45Sc", "quadrupole_coupling_size_MHz": 0.491, "highest_NQR_line_MHz": 0.105}, "Sc2": {"Vzz_1e21_V_per_m2": -0.28, "asymmetry": 0.0, "Vzz_axis": "along c", "isotope": "45Sc", "quadrupole_coupling_size_MHz": 1.51, "highest_NQR_line_MHz": 0.324}, "Zr": {"Vzz_1e21_V_per_m2": 0.58, "asymmetry": 0.0, "isotope": "91Zr", "quadrupole_coupling_size_MHz": 2.47, "highest_NQR_line_MHz": 0.741}, "Rh1": {"Vzz_1e21_V_per_m2": 0.65, "asymmetry": 0.0}, "Rh2": {"Vzz_1e21_V_per_m2": 0.4, "asymmetry": 0.0}, "Rh3": {"Vzz_1e21_V_per_m2": 0.69, "asymmetry": 0.0}}}, "structure": {"cell": {"a": 3.221, "c": 16.212}, "sites": [["Sc", "2g", 0, 0, 0.2036], ["Sc", "2g", 0, 0, 0.4011], ["Zr", "1a", 0, 0, 0], ["Rh", "1d", 0.5, 0.5, 0.5], ["Rh", "2h", 0.5, 0.5, 0.1002], ["Rh", "2h", 0.5, 0.5, 0.3009]], "relaxed_in": "r²SCAN", "starting_structure": "a calculated one from the Alexandria database"}, "ground_state": {"method": "r²SCAN", "program": "dft", "energy_above_hull_meV_per_atom": 16, "magnetic_order": "none"}, "notes_on_the_results": {"notes": ["At Sc1, a coarser mesh of k-points changes the gradient by 19%.", "At Sc2, a coarser mesh of k-points changes the gradient by 11%.", "At Zr, Rh1, Rh2 and Rh3, a coarser mesh of k-points may change the gradient by up to a quarter, or by 0.04 × 10²¹ V/m² where it is small."]}, "run_times": {"this_property": ["r²SCAN single point with electric field gradients, 2 runs (10 atoms): 10 s (1,176 k-points) and 14 s (2,352 k-points) on 16 vCPUs (AMD EPYC)."]}}